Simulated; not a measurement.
{"formula": "Ba6Pt2IBr3", "space_group": "C2/m", "property": "plasma frequency and Fermi velocity", "method": {"name": "r²SCAN+rVV10", "program": "The DFT code and BoltzTraP2 26.3.1", "known_error": "In our tests on 28 metals, its plasma frequencies missed the measured ones by 13% in the median and were mostly too high, most of all in the magnets Fe and FeSn, at 1.7 and 2.6 times the measured."}, "notes": ["BoltzTraP2 interpolated the bands from 1016 irreducible k-points. The sums over the Fermi surface are at 300 K, without spin–orbit coupling. The plasma frequency is Drude's, unscreened. All electrons are taken to have one mean free path λ, which isn't calculated. Correlations that make electrons heavier are left out."], "values": {"plasma_frequency_eV": 1.81, "rms_fermi_velocity_1e5_m_per_s": 3.52, "resistivity_times_mean_free_path_1e-16_ohm_m2": 55.7, "lowest_plasma_frequency_eV": 0.59, "highest_plasma_frequency_eV": 2.71, "resistivity_times_mean_free_path_along_best_axis_1e-16_ohm_m2": 24.2, "resistivity_times_mean_free_path_along_worst_axis_1e-16_ohm_m2": 370}, "structure": {"cell": {"a": 20.608, "b": 4.561, "c": 9.847, "beta": 104.59}, "sites": [["Ba", "4i", 0.1763, 0, 0.5644], ["Ba", "4i", 0.1795, 0, 0.1239], ["Ba", "4i", 0.4794, 0, 0.7282], ["Pt", "4i", 0.33, 0, 0.6652], ["I", "2a", 0, 0, 0], ["Br", "2c", 0, 0, 0.5], ["Br", "4i", 0.3497, 0, 0.1619]], "relaxed_in": "r²SCAN+rVV10", "starting_structure": "a calculated one from the Alexandria database"}, "ground_state": {"method": "r²SCAN+rVV10", "program": "dft", "energy_above_hull_meV_per_atom": 23, "magnetic_order": "none"}, "notes_on_the_results": {"notes": ["The plasma frequency is 2.71 eV along b, 1.48 along c and 0.59 normal to the bc plane, with a root mean square of 1.81. On their own k-mesh, these sums have 0.38 states per eV and atom at the Fermi level.", "The resistivity times λ is 24.2 × 10⁻¹⁶ Ω m² along b, 101 along c and 370 normal to the bc plane, with a harmonic mean of 55.7."]}, "run_times": {"this_property": ["r²SCAN+rVV10 single point with band energies, 7 runs (12 atoms, 108 k-points): from 16 s (bands at 144 k-points) to 87 s (bands at 1,016 k-points) on 16 vCPUs (Intel Xeon), summing to 5.5 min.", "BoltzTraP2, band interpolation and Boltzmann transport, 4 runs (12 atoms, 5 bands): from 3 s (50 irreducible k-points) to 8 s (1,016 irreducible k-points) on 4 vCPUs (AMD EPYC), summing to 17 s.", "Together these used 88 vCPU-minutes."]}}